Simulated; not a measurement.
{"formula": "Au2InGaTe4", "space_group": "I-4", "property": "dielectric response", "method": {"name": "r²SCAN perturbation theory for the field, and r²SCAN+rVV10 finite displacements for the vibrations, at 0 K", "program": "dft", "known_error": "In our tests against measurements, in r²SCAN, electronic permittivities were typically 5% off (81 crystals)."}, "notes": ["HSE06, or a U, can also open a gap in a crystal that is really a metal, and an insulator's response then doesn't apply to it."], "caution": "The crystal's structure or ground state is in some doubt; see the notes after the results.", "values": {"static_permittivity": null, "electronic_permittivity": null, "ionic_permittivity": null, "refractive_index": null, "principal_refractive_indices": null, "birefringence": null, "reflectance_below_the_gap": null, "electronic_polarisability_Å3_per_formula_unit": null, "static_permittivity_tensor": null, "electronic_permittivity_tensor": null, "born_charges_e": null, "infrared_active_frequencies_cm-1": null, "permittivity_that_each_adds": null, "other_optical_frequencies_cm-1": null, "highest_polar_longitudinal_frequency_cm-1": null}, "structure": {"cell": {"a": 6.31, "c": 12.518}, "sites": [["Au", "2a", 0, 0, 0], ["Au", "2c", 0, 0.5, 0.25], ["In", "2b", 0, 0, 0.5], ["Ga", "2d", 0, 0.5, 0.75], ["Te", "8g", 0.2377, 0.2486, 0.8697]], "relaxed_in": "r²SCAN+rVV10", "starting_structure": "a calculated one from the Open Quantum Materials Database"}, "ground_state": {"method": "r²SCAN+rVV10", "program": "dft", "energy_above_hull_meV_per_atom": 41, "magnetic_order": "none"}, "notes_on_the_results": {"notes": ["No permittivity is given. In r²SCAN+rVV10 the crystal has no gap, so it screens a steady field completely.", "The crystal has no gap in r²SCAN+rVV10, and a separate run found one of 0.19 eV in HSE06. Band gap in HSE06, with spin–orbit coupling: none, or under 0.05 eV, against 0.19 eV without it.", "The remaining notes are on the crystal's structure and ground state.", "The ground state's bands, in r²SCAN+rVV10, touch or overlap only slightly, and that functional can close a real gap."]}}